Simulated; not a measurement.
{"formula": "FrZnVF6", "space_group": "Imma", "property": "orbital make-up of the electronic states", "method": {"name": "r²SCAN+U (U = 1 eV on V), with Löwdin's projections of the states", "program": "our DFT code", "known_error": "In our tests on eleven compounds of Cr to Ni, VASP's U, which acts on other orbitals than our DFT code's, gave the d states 1 to 9 points more of the valence edge, in one made the lowest empty state another band's, and moved the d states' centre up by up to 0.4 eV and the anion's p down by up to 0.6 in the five where those were compared, while another choice of orbitals often changes a share by 10 to 60% of itself."}, "notes": ["Our DFT code projects the states on free atoms' orbitals, made orthogonal by Löwdin's method, and our own script averages over energy, so counts and shares are approximate.", "A shell's centre is the mean energy of the middle 80% of its filled states, over all its element's atoms, and its marks are the means around their 10% and 90% points. Its count includes its share of the bonds, so a formally empty shell has one too.", "What a shell has below the lowest energy that is counted, as in the 2s bands of N, O and F, is left out, so its count can be short.", "In our tests against measurement (in arXiv:1505.05245 and arXiv:2007.11150), r²SCAN put the d states of Zn and Cd 1.6 to 3.2 eV too high.", "Energies are from the valence-band top, and states are counted down to −12 eV, or −17 for Zn 3d. A shell may have gaps between its marks, so its centre is a mean and needn't be a level. Weight in a distant band can pull a mark far out, and the centre too.", "The U lowers the filled states of the shell that it acts on and raises the empty ones, so these figures depend on its size.", "The shares of the highest filled and the lowest empty state are means over any states that are degenerate with them. Those within 0.3 eV can differ, since a flatter band nearby can outweigh that state.", "The rest of the states lies in shells that aren't named, such as most elements' outer s, or in no orbital, as between the atoms. Most metals' empty p shells aren't projected on, so their neighbours' counts and shares take in part of that weight.", "The values leave out spin–orbit coupling.", "The remaining notes are on the crystal's structure and ground state.", "Nearly all the compounds of Fr from which the hull is built are copies of like elements' compounds, so a missing competing phase is likelier than usual.", "In our tests on five chlorides and bromides, the gap in r²SCAN with a U was up to 1.5 eV too narrow. We have tested no fluoride, whose gap may be several eV too narrow.", "r²SCAN+U can choose the wrong magnetic order, or give one to a crystal that really has none."], "caution": "The crystal's structure or ground state is in some doubt; see the notes after the results.", "structure": {"cell": {"a": 7.318, "b": 7.501, "c": 10.461}, "sites": [["Fr", "4e", 0, 0.25, 0.6217], ["Zn", "4c", 0.25, 0.25, 0.25], ["V", "4a", 0, 0, 0], ["F", "4e", 0, 0.25, 0.3202], ["F", "4e", 0, 0.25, 0.9352], ["F", "16j", 0.1869, 0.0518, 0.1226]], "relaxed_in": "r²SCAN+U (U = 1 eV on V)", "starting_structure": "a guess, made by putting other elements into another crystal's structure, with its cell estimated from like compounds, by learned potentials and a fit to DFT's volumes"}, "values": {"filled_shells": {"Zn 3d": {"electrons_per_atom": 10.0, "centre_eV": -4.67, "lower_mark_eV": -6.5, "upper_mark_eV": -2.7}, "V 3d": {"electrons_per_atom": 2.9, "centre_eV": -2.26, "lower_mark_eV": -6.4, "upper_mark_eV": 0.0}, "F 2p": {"electrons_per_atom": 5.7, "centre_eV": -4.72, "lower_mark_eV": -6.6, "upper_mark_eV": -3.1}}, "shares_within_0.3_eV_of_the_valence_band_top_percent": {"V 3d": 81, "F 2p": 17, "the rest": 2}, "shares_within_0.3_eV_of_the_conduction_band_bottom_percent": {"V 3d": 87, "F 2p": 11, "the rest": 2}, "shares_of_the_highest_filled_state_percent": {"V 3d": 79, "F 2p": 19, "Zn 3d": 1, "the rest": 1}, "shares_of_the_lowest_empty_state_percent": {"V 3d": 87, "F 2p": 11, "the rest": 2}}, "ground_state": {"method": "r²SCAN+U", "program": "our DFT code", "energy_above_hull_meV_per_atom": 0, "magnetic_order": "antiferromagnetic"}, "notes_on_the_results": {"notes": ["The remaining notes are on the crystal's structure and ground state.", "The electrons with a U may settle in several states, and this is the lowest that a search found in this cell."]}, "run_times": {"this_property": ["Our DFT code, r²SCAN+U single point with density of states (18 atoms, 5×5×5 k-mesh, 11×11×11 k-mesh for the density of states, spin-polarised): 2.7 min on 16 vCPUs (AMD EPYC)."]}}